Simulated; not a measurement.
{"formula": "K3Gd(BH4)6", "space_group": "P2_1/c", "property": "effective masses", "method": {"name": "r²SCAN without spin–orbit coupling or phonons, as the bare bands' conductivity masses, averaged over each edge's carriers at 300 K", "program": "The DFT code and BoltzTraP2 26.3.1", "known_error": "We have no test on magnets or on bands as narrow as its electrons' and holes', whose masses depend strongly on the functional, and whose real carriers often hop as small polarons."}, "notes": ["A carrier's mass is the harmonic mean over directions.", "The distance to the next band is the least at one k-point, among the states within 0.1 eV of the edge.", "A density-of-states mass is that of one band with both spins which would hold as many carriers.", "Spin–orbit coupling on its heavy atoms can change the masses markedly.", "The moments are held in their order, which a real crystal may have lost at 300 K. Another order, even of nearly the same energy, can halve or double a heavy mass.", "Values are capped at 50 mₑ. A heavier mass is only rough, and the interpolation's noise can make it far too light.", "The remaining notes are on the crystal's structure and ground state.", "The gap in r²SCAN is typically 20 to 30% too narrow, by our tests.", "r²SCAN can choose the wrong magnetic order, or give one to a crystal that really has none."], "caution": "Some of these results are doubtful; see the notes after them.", "values": {"electron_mass_mₑ": "over 50", "electron_masses_by_direction_mₑ": {"along b": "over 50", "at 8° from a": "over 50", "at 8° from the normal to the ab plane": "over 50"}, "electron_density_of_states_mass_mₑ": 39, "effective_density_of_conduction_states_at_300_K_per_cm3": 6.1e+21, "conduction_bottom_at": "Γ", "distance_to_the_next_conduction_band_of_its_spin_eV": 0.0, "distance_to_the_conduction_bottom_of_the_other_spin_eV": 1.05, "hole_mass_mₑ": 4.6, "hole_masses_by_direction_mₑ": {"at 13° from the normal to the ab plane": 3.1, "along b": 5.8, "at 13° from a": 6.3}, "hole_density_of_states_mass_mₑ": 2.9, "effective_density_of_valence_states_at_300_K_per_cm3": 1.2e+20, "valence_top_at": "Γ", "distance_to_the_next_valence_band_of_its_spin_eV": 0.0, "distance_to_the_valence_top_of_the_other_spin_eV": 0.1}, "structure": {"cell": {"a": 7.705, "b": 8.181, "c": 13.704, "beta": 123.99}, "sites": [["K", "2a", 0, 0, 0], ["K", "4e", 0.2493, -0.0754, 0.7627], ["Gd", "2d", 0.5, 0, 0.5], ["B", "4e", 0.1361, 0.6729, 0.9332], ["B", "4e", 0.2722, 0.2065, 0.9395], ["B", "4e", 0.4015, 0.5277, 0.7693], ["H", "4e", 0.0023, 0.7349, 0.8405], ["H", "4e", 0.0835, 0.2828, 0.3871], ["H", "4e", 0.1454, 0.5256, 0.9179], ["H", "4e", 0.2846, 0.5712, 0.7993], ["H", "4e", 0.1019, 0.688, 0.0089], ["H", "4e", 0.3065, 0.7361, 0.9672], ["H", "4e", 0.3309, 0.0654, 0.9596], ["H", "4e", 0.3536, 0.2236, 0.535], ["H", "4e", 0.328, 0.2294, 0.3801], ["H", "4e", 0.4324, 0.6416, 0.7241], ["H", "4e", 0.3267, 0.0902, 0.2056], ["H", "4e", 0.5706, 0.4852, 0.8573]], "relaxed_in": "r²SCAN", "starting_structure": "a calculated one from the Materials Project"}, "ground_state": {"method": "r²SCAN", "program": "dft", "energy_above_hull_meV_per_atom": 5, "magnetic_order": "ferromagnetic", "kind_of_order_is_decided_in_this_method": false}, "notes_on_the_results": {"notes": ["Electrons, whose edge lies at Γ: 2700 mₑ along b, 3600 at 8° from a and 4000 at 8° from the normal to the ab plane, with a harmonic mean of 3300. Their density-of-states mass, that of one band with both spins which would hold as many carriers as all their valleys do, is 39.2 mₑ. Two bands of one spin meet at the edge. The other spin's edge lies about 1.05 eV higher.", "HSE06 puts the conduction bottom in the other spin, so the electrons' masses may differ from these.", "The conduction bottom is probably gadolinium's empty 4f level, as it chiefly was in 161 of the 162 similar crystals with such heavy electrons whose edges we analysed. The electrons' masses then depend strongly on where that level falls, and in one repeat a second code's was nearly three times as heavy.", "The remaining notes are on the crystal's structure and ground state.", "The crystal's relaxation moved far from the starting structure.", "The magnetic order is undecided, since the lowest states are too close to rank with confidence. The spins lie 7.7 Å or more apart and hardly couple, so they would be paramagnetic at all but the lowest temperatures."]}, "run_times": {"this_property": ["r²SCAN single point with band energies, 5 runs (68 atoms, 60 k-points, spin-polarised): from 38 s (bands at 25 k-points) to 2.0 min (bands at 320 k-points) on 16 vCPUs (AMD EPYC), summing to 8.2 min.", "BoltzTraP2, band interpolation and Boltzmann transport (68 atoms, 36 bands, 427 irreducible k-points): 7 s on 4 vCPUs (Intel Xeon).", "Together these used 2.2 vCPU-hours."]}}